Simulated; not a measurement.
{"formula": "CsBr3", "space_group": "Pnma", "property": "Bader charges", "method": {"name": "r²SCAN+rVV10, with Bader's analysis of the density", "program": "our DFT code", "known_error": "In our tests on over 100 crystals, our DFT code's and VASP's mean charges of an element differed by 0.01 e in the median, and by about 0.3 e at most, in perchlorates, where our DFT code's match a calculation with all the electrons."}, "notes": ["Sites are numbered by element in the order of the structure's list, and are given only where an element's atoms differ by 0.05 e or more.", "A Bader charge is not an oxidation state: in a salt it's usually smaller, and in an alloy it also counts how the atoms share the space.", "Our own script averages the atoms' charges, and gives any maximum of the density on a bond between two like atoms of a non-metal or metalloid to those atoms.", "The remaining notes are on the crystal's structure and ground state.", "The gap of a halide in r²SCAN+rVV10 is typically 25 to 35% too narrow, by our tests."], "structure": {"cell": {"a": 9.818, "b": 6.451, "c": 9.57}, "sites": [["Cs", "4c", 0.1837, 0.25, 0.0406], ["Br", "4c", 0.1206, 0.25, 0.5604], ["Br", "4c", 0.3237, 0.25, 0.3778], ["Br", "4c", 0.4361, 0.25, 0.7593]], "relaxed_in": "r²SCAN+rVV10", "starting_structure": "a calculated one from the Materials Project"}, "values": {"mean_charges_e": {"Cs": 0.85, "Br": -0.28}, "charges_of_unlike_sites_e": {"Br1": -0.04, "Br2": -0.48, "Br3": -0.33}, "mean_basin_volumes_Å3": {"Cs": 37.6, "Br": 37.3}}, "ground_state": {"method": "r²SCAN+rVV10", "program": "our DFT code", "energy_above_hull_meV_per_atom": 0, "magnetic_order": "none"}, "run_times": {"this_property": ["Our DFT code, r²SCAN+rVV10 single point with Bader charges (16 atoms, 72 k-points): 13 s on 16 vCPUs (AMD EPYC)."]}}